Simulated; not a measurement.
{"material": "amorphous HfO₂ on Si", "family": "amorphous oxides melted in DFT on cubic channels", "design": {"channel": "Si", "host": "Hf", "guest": null, "share": 0.5, "nitrogen": 0}, "what": "one periodic stack of amorphous HfO₂ and Si(001), with two interfaces", "formula": "Hf37O90Si88", "method": "A stack is periodic, with two abrupt interfaces on Si(001), and has no native oxide, interlayer, hydrogen or fixed charge. The insulator has just enough extra anions to take the electrons of the faces' cut bonds. The insulator was first melted and quenched between the faces by the learned potential PET-MAD. It was melted again by Langevin dynamics in r²SCAN (420 eV, Γ point, steps of 3 fs, every mass set to 25 u), for 3.6 ps at 4500 K, and cooled over 8.1 ps. The channel was held as the potential had left it, and its outer three planes were freed below 1100 K. Then r²SCAN relaxed it for up to about eight steps at one k-point, with the channel's inner planes held, and lined up the two sides by the potentials at their atoms. The insulator's edges are medians over 6 cells of the glass alone, which PET-MAD quenched and r²SCAN relaxed. They are from PBE0 with 1/ε∞ of exact exchange, in one snapshot of PET-MAD's zero-point and 300 K vibrations. The channel's edges are HSE06's at r²SCAN's lattice, with the valence edge raised as spin–orbit coupling raises r²SCAN's. The code is our DFT code, but for the channel's lattice and spin–orbit shift and the glass's ε∞, which are VASP's.", "check_against_measurements": {"summary": "This method failed its check, on eight pairs whose measured values were already known, all by internal photoemission in one group. The insulator's conduction edge over the channel's valence edge was 0.46 eV off about its mean miss (root mean square), where 0.35 was asked. The same stacks gave about 0.6 without the DFT melt, and one value for every pair would give 0.22. The edge lay 0.4 eV too low on silicon, on average, with ZrO₂'s 0.9 eV too low, and 0.4 eV too high on Ge and GaAs. Barriers for holes weren't scored. The channel's gap, which the barrier for electrons subtracts, is unchecked, as are the density, the permittivity and the bonds.", "properties": {}}, "caveats": ["The channel's faces keep much of the shape that the potential gave them. In trials, about three quarters of silicon's bonds to the insulator outlasted the DFT melt, and a third of Ge's and GaAs's. A silica-rich glass may melt only in part, as half or more of a silica layer's bonds outlasted it too.", "A stack has a gap if r²SCAN gives it over 0.3 eV at its one k-point. The others are averaged in, and the mean is unsound if they are the majority.", "By our own rule, a cell is partly crystallised if its cations' strongest Bragg peak is over half a perfect crystal's. Glassy ones have 0.15 to 0.4 of it, and some lie between.", "The hybrid's gaps of these glasses can miss those of real films by about 2 eV either way. Silica's is 9.9 eV against a measured 8.9 (Afanas'ev and Stesmans, 2000)."], "against_photoemission": "In this design's mean, the insulator's conduction edge over the channel's valence edge is 0.22 eV below the median of 3 series of measurements (whose values span 0.1 eV), and the barrier for holes is 0.84 eV above the median of 6 series of measurements (whose values span 0.6 eV). Without the DFT melt, the insulator's conduction edge over the channel's valence edge is 0.30 eV below the median of 3 series of measurements (whose values span 0.1 eV), and the barrier for holes is 0.92 eV above the median of 6 series of measurements (whose values span 0.6 eV).", "this_stack": {"electron_barrier_ev": 1.975, "hole_barrier_ev": 3.141, "r2scan_gap_at_one_k_point_ev": 0.451}, "mean_of_all_stacks": {"electron_barrier_ev": 1.695, "hole_barrier_ev": 3.421, "percent_with_a_gap": 100.0}, "partly_crystallised": false, "strongest_bragg_peak_of_the_cations": 0.257, "mean_atom_of_the_channel_faces": {"bonds_to_insulator_anions": 1.938, "bonds_to_insulator_cations": 0.0, "bonds_along_the_face": 0.125, "share_with_under_four_bonds": 0.0}, "largest_force_left_ev_angstrom": 0.046, "without_the_dft_melt": {"electron_barrier_ev": 1.879, "hole_barrier_ev": 3.238}, "share_of_face_bonds_that_outlasted_the_dft_melt": 0.65, "share_of_insulator_bonds_that_outlasted_it": 0.2, "oxygen_oxygen_bonds": 0, "structure_from_learned_potential": {"lattice_angstrom": [[10.88, 0.0, 0.0], [0.0, 10.88, 0.0], [0.0, 0.0, 29.875]], "sites_fractional": [["Si", 0.978, 0.9784, 0.4454], ["Si", 0.2876, 0.2916, 0.451], ["Si", 0.9777, 0.4517, 0.4595], ["Si", 0.2365, 0.7519, 0.4616], ["Si", 0.53, 0.0364, 0.457], ["Si", 0.7515, 0.2448, 0.4663], ["Si", 0.4442, 0.4617, 0.4553], ["Si", 0.7673, 0.7739, 0.4549], ["Si", 0.1253, 0.3732, 0.4078], ["Si", 0.3782, 0.1284, 0.4106], ["Si", 0.1265, 0.8672, 0.4065], ["Si", 0.3598, 0.6229, 0.4118], ["Si", 0.6216, 0.3738, 0.4171], ["Si", 0.8656, 0.1305, 0.4088], ["Si", 0.6191, 0.8769, 0.4107], ["Si", 0.8768, 0.6164, 0.4158], ["Si", 0.9987, 0.2466, 0.3639], ["Si", 0.2514, 0.0013, 0.365], ["Si", 0.9964, 0.7412, 0.365], ["Si", 0.2459, 0.5011, 0.363], ["Si", 0.5037, 0.2534, 0.3655], ["Si", 0.7467, 0.9988, 0.364], ["Si", 0.4945, 0.7465, 0.3666], ["Si", 0.746, 0.4988, 0.3681], ["Si", 0.125, 0.125, 0.3186], ["Si", 0.375, 0.375, 0.3186], ["Si", 0.125, 0.625, 0.3186], ["Si", 0.375, 0.875, 0.3186], ["Si", 0.625, 0.125, 0.3186], ["Si", 0.875, 0.375, 0.3186], ["Si", 0.625, 0.625, 0.3186], ["Si", 0.875, 0.875, 0.3186], ["Si", 0.0, 0.0, 0.2731], ["Si", 0.25, 0.25, 0.2731], ["Si", 0.0, 0.5, 0.2731], ["Si", 0.25, 0.75, 0.2731], ["Si", 0.5, 0.0, 0.2731], ["Si", 0.75, 0.25, 0.2731], ["Si", 0.5, 0.5, 0.2731], ["Si", 0.75, 0.75, 0.2731], ["Si", 0.125, 0.375, 0.2276], ["Si", 0.375, 0.125, 0.2276], ["Si", 0.125, 0.875, 0.2276], ["Si", 0.375, 0.625, 0.2276], ["Si", 0.625, 0.375, 0.2276], ["Si", 0.875, 0.125, 0.2276], ["Si", 0.625, 0.875, 0.2276], ["Si", 0.875, 0.625, 0.2276], ["Si", 0.0, 0.25, 0.1821], ["Si", 0.25, 0.0, 0.1821], ["Si", 0.0, 0.75, 0.1821], ["Si", 0.25, 0.5, 0.1821], ["Si", 0.5, 0.25, 0.1821], ["Si", 0.75, 0.0, 0.1821], ["Si", 0.5, 0.75, 0.1821], ["Si", 0.75, 0.5, 0.1821], ["Si", 0.125, 0.125, 0.1366], ["Si", 0.375, 0.375, 0.1366], ["Si", 0.125, 0.625, 0.1366], ["Si", 0.375, 0.875, 0.1366], ["Si", 0.625, 0.125, 0.1366], ["Si", 0.875, 0.375, 0.1366], ["Si", 0.625, 0.625, 0.1366], ["Si", 0.875, 0.875, 0.1366], ["Si", 0.0031, 0.0038, 0.0889], ["Si", 0.2507, 0.2471, 0.0894], ["Si", 0.0047, 0.4978, 0.0897], ["Si", 0.2482, 0.7496, 0.09], ["Si", 0.5056, 0.9981, 0.092], ["Si", 0.7541, 0.2511, 0.0887], ["Si", 0.5054, 0.5014, 0.0904], ["Si", 0.7489, 0.7484, 0.0906], ["Si", 0.13, 0.3742, 0.0415], ["Si", 0.3905, 0.1263, 0.0465], ["Si", 0.1317, 0.8808, 0.0427], ["Si", 0.3794, 0.627, 0.0456], ["Si", 0.6379, 0.3858, 0.0429], ["Si", 0.8841, 0.1328, 0.0408], ["Si", 0.6286, 0.878, 0.0445], ["Si", 0.8799, 0.6276, 0.0458], ["Si", 0.987, 0.2789, 0.9905], ["Si", 0.2872, 0.9857, 0.0009], ["Si", 0.9782, 0.7768, 0.0012], ["Si", 0.289, 0.473, 0.001], ["Si", 0.5012, 0.2691, 0.0009], ["Si", 0.7734, 0.9862, 0.9994], ["Si", 0.4814, 0.7728, 0.0002], ["Si", 0.782, 0.4923, 0.9941], ["O", 0.5756, 0.8951, 0.5828], ["O", 0.9947, 0.1743, 0.563], ["O", 0.0262, 0.5441, 0.7643], ["O", 0.0413, 0.4553, 0.5098], ["Hf", 0.0826, 0.6113, 0.5545], ["O", 0.7151, 0.241, 0.7897], ["O", 0.044, 0.959, 0.621], ["O", 0.4772, 0.3854, 0.5899], ["Hf", 0.1221, 0.0662, 0.794], ["O", 0.3331, 0.8341, 0.4885], ["O", 0.5569, 0.2837, 0.8599], ["O", 0.6391, 0.2651, 0.7023], ["O", 0.5193, 0.7835, 0.8568], ["O", 0.7614, 0.2292, 0.5213], ["Hf", 0.2809, 0.8551, 0.7355], ["Hf", 0.2571, 0.3889, 0.6412], ["O", 0.6321, 0.1395, 0.6166], ["Hf", 0.5833, 0.3141, 0.6368], ["Hf", 0.3849, 0.9093, 0.5484], ["Hf", 0.2364, 0.4718, 0.8882], ["Hf", 0.6233, 0.6783, 0.655], ["O", 0.8859, 0.732, 0.7711], ["Hf", 0.1585, 0.1171, 0.9045], ["O", 0.966, 0.9651, 0.8187], ["Hf", 0.7351, 0.826, 0.5637], ["O", 0.2007, 0.4715, 0.5739], ["O", 0.7563, 0.3538, 0.61], ["O", 0.716, 0.4784, 0.7713], ["O", 0.9858, 0.1521, 0.7568], ["O", 0.9348, 0.8748, 0.694], ["O", 0.0301, 0.1799, 0.847], ["O", 0.1328, 0.8664, 0.7744], ["O", 0.7133, 0.7012, 0.715], ["Hf", 0.4481, 0.5564, 0.5704], ["O", 0.3308, 0.6204, 0.8763], ["Hf", 0.5412, 0.9885, 0.6442], ["O", 0.0063, 0.7108, 0.9539], ["O", 0.4583, 0.0822, 0.7002], ["O", 0.2582, 0.0389, 0.8479], ["Hf", 0.6183, 0.6809, 0.8986], ["O", 0.2532, 0.5138, 0.9518], ["O", 0.9514, 0.7952, 0.5632], ["Hf", 0.5683, 0.4278, 0.7346], ["O", 0.8793, 0.3817, 0.9782], ["O", 0.2463, 0.0618, 0.9567], ["Hf", 0.1273, 0.3038, 0.55], ["O", 0.0496, 0.4876, 0.9106], ["O", 0.3892, 0.0223, 0.6074], ["O", 0.2588, 0.908, 0.6679], ["O", 0.7286, 0.0386, 0.9519], ["O", 0.3523, 0.5516, 0.6356], ["O", 0.3452, 0.4322, 0.8246], ["Hf", 0.7927, 0.8664, 0.7311], ["Hf", 0.8466, 0.1252, 0.8142], ["O", 0.2277, 0.6259, 0.7961], ["Hf", 0.8979, 0.4545, 0.6359], ["O", 0.6395, 0.1356, 0.4585], ["O", 0.4634, 0.5557, 0.759], ["O", 0.7502, 0.0118, 0.7723], ["Hf", 0.9966, 0.2385, 0.6932], ["Hf", 0.6958, 0.3935, 0.8352], ["O", 0.7582, 0.5618, 0.945], ["O", 0.8754, 0.8773, 0.4628], ["O", 0.7999, 0.2574, 0.8706], ["O", 0.893, 0.3946, 0.7049], ["Hf", 0.964, 0.7862, 0.6368], ["O", 0.4867, 0.01, 0.5073], ["O", 0.206, 0.9719, 0.5595], ["O", 0.587, 0.5457, 0.8531], ["Hf", 0.3202, 0.2062, 0.7229], ["O", 0.9307, 0.552, 0.5821], ["Hf", 0.0569, 0.712, 0.7974], ["O", 0.8185, 0.9935, 0.5634], ["Hf", 0.4167, 0.6367, 0.8179], ["Hf", 0.1924, 0.4469, 0.7781], ["O", 0.2275, 0.2569, 0.4998], ["Hf", 0.0138, 0.9743, 0.5526], ["Hf", 0.3897, 0.2512, 0.8318], ["O", 0.8742, 0.8791, 0.9868], ["O", 0.3807, 0.8764, 0.9841], ["O", 0.1017, 0.4152, 0.8357], ["O", 0.6042, 0.6326, 0.5895], ["O", 0.6646, 0.9713, 0.6967], ["O", 0.2146, 0.3821, 0.7138], ["O", 0.3895, 0.3647, 0.9911], ["O", 0.247, 0.6971, 0.7064], ["O", 0.3945, 0.8169, 0.7873], ["O", 0.046, 0.0239, 0.4899], ["Hf", 0.9181, 0.6167, 0.9076], ["O", 0.539, 0.7113, 0.9558], ["O", 0.4064, 0.308, 0.6706], ["Hf", 0.4295, 0.9473, 0.8395], ["O", 0.1248, 0.6993, 0.6161], ["O", 0.4838, 0.7943, 0.6618], ["O", 0.2561, 0.0404, 0.748], ["O", 0.7143, 0.7454, 0.5046], ["O", 0.456, 0.5192, 0.5056], ["O", 0.2355, 0.2364, 0.5985], ["Hf", 0.6458, 0.1396, 0.9047], ["Hf", 0.8052, 0.1773, 0.5834], ["O", 0.6106, 0.495, 0.6723], ["O", 0.7713, 0.025, 0.8648], ["O", 0.5063, 0.0365, 0.8889], ["O", 0.5662, 0.2297, 0.9548], ["O", 0.3619, 0.7351, 0.5757], ["O", 0.7719, 0.7767, 0.628], ["O", 0.0035, 0.7307, 0.8605], ["O", 0.0346, 0.2433, 0.9379], ["O", 0.4863, 0.0773, 0.7989], ["O", 0.7844, 0.7566, 0.8922], ["Hf", 0.2115, 0.0485, 0.6257], ["O", 0.0348, 0.9847, 0.9108], ["Hf", 0.6074, 0.1213, 0.7442], ["Hf", 0.9075, 0.9028, 0.878], ["Hf", 0.9737, 0.3426, 0.8778], ["O", 0.0595, 0.3708, 0.6395], ["O", 0.1715, 0.1663, 0.6788], ["O", 0.9122, 0.6149, 0.6718], ["O", 0.8926, 0.1747, 0.6485], ["Hf", 0.858, 0.5659, 0.7355], ["O", 0.8673, 0.3541, 0.462], ["Hf", 0.2954, 0.7281, 0.6434], ["O", 0.1412, 0.6856, 0.4962], ["O", 0.2725, 0.2757, 0.8865], ["O", 0.4658, 0.2853, 0.7627], ["O", 0.8505, 0.4825, 0.8597], ["O", 0.2334, 0.2417, 0.7863]]}, "structure_after_r2scan_melt": {"lattice_angstrom": [[10.88, 0.0, 0.0], [0.0, 10.88, 0.0], [0.0, 0.0, 29.875]], "sites_fractional": [["Si", 0.9807, 0.9664, 0.454], ["Si", 0.2986, 0.289, 0.4528], ["Si", 0.985, 0.4674, 0.458], ["Si", 0.2481, 0.7508, 0.4585], ["Si", 0.5333, 0.0354, 0.4601], ["Si", 0.7445, 0.2525, 0.4645], ["Si", 0.4677, 0.4594, 0.4471], ["Si", 0.7616, 0.7666, 0.4556], ["Si", 0.1334, 0.3747, 0.4099], ["Si", 0.3835, 0.1274, 0.4124], ["Si", 0.1302, 0.8708, 0.4077], ["Si", 0.3743, 0.6248, 0.4098], ["Si", 0.6309, 0.3704, 0.4085], ["Si", 0.8748, 0.1261, 0.414], ["Si", 0.6212, 0.8818, 0.4129], ["Si", 0.8768, 0.6207, 0.4136], ["Si", 0.0015, 0.2478, 0.3676], ["Si", 0.2529, 0.0042, 0.366], ["Si", 0.9977, 0.7481, 0.3659], ["Si", 0.2467, 0.5035, 0.3634], ["Si", 0.5042, 0.2479, 0.3632], ["Si", 0.7496, 0.0016, 0.3664], ["Si", 0.5009, 0.7552, 0.3654], ["Si", 0.7492, 0.5029, 0.3658], ["Si", 0.125, 0.125, 0.3186], ["Si", 0.375, 0.375, 0.3186], ["Si", 0.125, 0.625, 0.3186], ["Si", 0.375, 0.875, 0.3186], ["Si", 0.625, 0.125, 0.3186], ["Si", 0.875, 0.375, 0.3186], ["Si", 0.625, 0.625, 0.3186], ["Si", 0.875, 0.875, 0.3186], ["Si", 0.0, 0.0, 0.2731], ["Si", 0.25, 0.25, 0.2731], ["Si", 0.0, 0.5, 0.2731], ["Si", 0.25, 0.75, 0.2731], ["Si", 0.5, 0.0, 0.2731], ["Si", 0.75, 0.25, 0.2731], ["Si", 0.5, 0.5, 0.2731], ["Si", 0.75, 0.75, 0.2731], ["Si", 0.125, 0.375, 0.2276], ["Si", 0.375, 0.125, 0.2276], ["Si", 0.125, 0.875, 0.2276], ["Si", 0.375, 0.625, 0.2276], ["Si", 0.625, 0.375, 0.2276], ["Si", 0.875, 0.125, 0.2276], ["Si", 0.625, 0.875, 0.2276], ["Si", 0.875, 0.625, 0.2276], ["Si", 0.0, 0.25, 0.1821], ["Si", 0.25, 0.0, 0.1821], ["Si", 0.0, 0.75, 0.1821], ["Si", 0.25, 0.5, 0.1821], ["Si", 0.5, 0.25, 0.1821], ["Si", 0.75, 0.0, 0.1821], ["Si", 0.5, 0.75, 0.1821], ["Si", 0.75, 0.5, 0.1821], ["Si", 0.125, 0.125, 0.1366], ["Si", 0.375, 0.375, 0.1366], ["Si", 0.125, 0.625, 0.1366], ["Si", 0.375, 0.875, 0.1366], ["Si", 0.625, 0.125, 0.1366], ["Si", 0.875, 0.375, 0.1366], ["Si", 0.625, 0.625, 0.1366], ["Si", 0.875, 0.875, 0.1366], ["Si", 0.0033, 0.0017, 0.0902], ["Si", 0.2496, 0.2481, 0.0906], ["Si", 0.0006, 0.4998, 0.0894], ["Si", 0.2514, 0.748, 0.09], ["Si", 0.5077, 0.9988, 0.092], ["Si", 0.7461, 0.2506, 0.0898], ["Si", 0.505, 0.5003, 0.0898], ["Si", 0.7554, 0.7427, 0.09], ["Si", 0.1241, 0.3756, 0.0422], ["Si", 0.3877, 0.1265, 0.0485], ["Si", 0.1273, 0.8763, 0.0434], ["Si", 0.3818, 0.624, 0.0445], ["Si", 0.6295, 0.3759, 0.0388], ["Si", 0.8742, 0.1259, 0.0458], ["Si", 0.6284, 0.8707, 0.0466], ["Si", 0.8784, 0.6271, 0.0407], ["Si", 0.9745, 0.2624, 0.9978], ["Si", 0.2865, 0.9829, 0.0042], ["Si", 0.9787, 0.7823, 0.9964], ["Si", 0.2749, 0.4855, 0.0003], ["Si", 0.4759, 0.2723, 0.9976], ["Si", 0.7669, 0.9852, 0.0022], ["Si", 0.4882, 0.7712, 0.9994], ["Si", 0.7779, 0.4816, 0.9935], ["O", 0.3096, 0.7054, 0.5612], ["O", 0.7798, 0.0471, 0.5563], ["O", 0.678, 0.1179, 0.8355], ["O", 0.564, 0.9103, 0.5874], ["Hf", 0.9584, 0.0344, 0.56], ["O", 0.3376, 0.3146, 0.6942], ["O", 0.9007, 0.835, 0.5802], ["O", 0.5338, 0.5046, 0.4935], ["Hf", 0.958, 0.7601, 0.7422], ["O", 0.3446, 0.8346, 0.4856], ["O", 0.477, 0.0883, 0.8746], ["O", 0.0275, 0.5236, 0.8042], ["O", 0.588, 0.6848, 0.8398], ["O", 0.8763, 0.3641, 0.4683], ["Hf", 0.1725, 0.6485, 0.8027], ["Hf", 0.9514, 0.5247, 0.6292], ["O", 0.7385, 0.2784, 0.5201], ["Hf", 0.4847, 0.172, 0.6705], ["Hf", 0.4651, 0.4254, 0.5471], ["Hf", 0.1359, 0.6311, 0.9081], ["Hf", 0.4891, 0.7705, 0.7785], ["O", 0.0996, 0.8158, 0.7818], ["Hf", 0.0106, 0.1253, 0.8922], ["O", 0.3266, 0.0766, 0.694], ["Hf", 0.7186, 0.9962, 0.7238], ["O", 0.2967, 0.4644, 0.5325], ["O", 0.4294, 0.8116, 0.7166], ["O", 0.1661, 0.8394, 0.6752], ["O", 0.8267, 0.1396, 0.6923], ["O", 0.9304, 0.925, 0.7118], ["O", 0.8422, 0.7865, 0.7975], ["O", 0.1725, 0.7666, 0.8588], ["O", 0.6802, 0.7241, 0.6263], ["Hf", 0.1757, 0.5874, 0.5486], ["O", 0.6197, 0.6406, 0.7574], ["Hf", 0.2488, 0.9999, 0.6391], ["O", 0.0339, 0.733, 0.9497], ["O", 0.4218, 0.1041, 0.6144], ["O", 0.234, 0.2889, 0.8871], ["Hf", 0.6634, 0.707, 0.9006], ["O", 0.2309, 0.5601, 0.9566], ["O", 0.0608, 0.9884, 0.6166], ["Hf", 0.4549, 0.4708, 0.653], ["O", 0.8825, 0.3738, 0.9779], ["O", 0.0222, 0.1856, 0.9554], ["Hf", 0.8987, 0.3548, 0.5439], ["O", 0.7882, 0.3622, 0.7309], ["O", 0.3532, 0.3537, 0.6089], ["O", 0.1965, 0.0566, 0.8762], ["O", 0.5511, 0.7242, 0.9526], ["O", 0.8717, 0.3411, 0.6114], ["O", 0.3866, 0.1795, 0.7869], ["Hf", 0.7634, 0.7217, 0.5679], ["Hf", 0.1859, 0.3473, 0.6491], ["O", 0.7134, 0.8693, 0.884], ["Hf", 0.7566, 0.3029, 0.6629], ["O", 0.8526, 0.5639, 0.5716], ["O", 0.1134, 0.639, 0.7333], ["O", 0.5744, 0.0096, 0.6799], ["Hf", 0.6066, 0.0948, 0.5675], ["Hf", 0.973, 0.433, 0.7473], ["O", 0.7451, 0.538, 0.9439], ["O", 0.8683, 0.8693, 0.4623], ["O", 0.6199, 0.1546, 0.7515], ["O", 0.7784, 0.4944, 0.6597], ["Hf", 0.0101, 0.8167, 0.6358], ["O", 0.504, 0.998, 0.5125], ["O", 0.3663, 0.853, 0.6297], ["O", 0.8023, 0.6158, 0.8696], ["Hf", 0.2553, 0.2077, 0.7439], ["O", 0.6427, 0.188, 0.6251], ["Hf", 0.7479, 0.6137, 0.8045], ["O", 0.6383, 0.1382, 0.465], ["Hf", 0.7624, 0.2485, 0.7834], ["Hf", 0.1297, 0.386, 0.8454], ["O", 0.2571, 0.2307, 0.5003], ["Hf", 0.3908, 0.8662, 0.5516], ["Hf", 0.3322, 0.1546, 0.9091], ["O", 0.868, 0.8808, 0.9844], ["O", 0.383, 0.8732, 0.9881], ["O", 0.9497, 0.2549, 0.7705], ["O", 0.1438, 0.062, 0.77], ["O", 0.1925, 0.1868, 0.6169], ["O", 0.073, 0.6679, 0.6069], ["O", 0.3675, 0.3738, 0.9861], ["O", 0.332, 0.6587, 0.7698], ["O", 0.7179, 0.3034, 0.9051], ["O", 0.0358, 0.989, 0.5031], ["Hf", 0.814, 0.9596, 0.8365], ["O", 0.3794, 0.9121, 0.8086], ["O", 0.2819, 0.5472, 0.6647], ["Hf", 0.1798, 0.9417, 0.8233], ["O", 0.0233, 0.4817, 0.5109], ["O", 0.7726, 0.419, 0.8196], ["O", 0.2285, 0.5382, 0.8545], ["O", 0.7092, 0.7357, 0.5055], ["O", 0.0984, 0.4399, 0.5974], ["O", 0.9939, 0.2072, 0.5458], ["Hf", 0.6539, 0.1393, 0.9064], ["Hf", 0.3077, 0.1885, 0.5633], ["O", 0.4846, 0.2378, 0.5451], ["O", 0.5699, 0.3448, 0.6805], ["O", 0.2571, 0.0695, 0.9613], ["O", 0.4953, 0.2104, 0.9474], ["O", 0.5407, 0.5095, 0.5969], ["O", 0.2728, 0.0005, 0.5647], ["O", 0.1727, 0.3439, 0.781], ["O", 0.0206, 0.4935, 0.8964], ["O", 0.999, 0.9742, 0.8449], ["O", 0.6925, 0.0511, 0.9629], ["Hf", 0.2754, 0.7016, 0.7006], ["O", 0.8405, 0.0765, 0.8917], ["Hf", 0.5077, 0.0611, 0.8066], ["Hf", 0.9888, 0.1047, 0.7311], ["Hf", 0.839, 0.4339, 0.8885], ["O", 0.8551, 0.5921, 0.7467], ["O", 0.0325, 0.4358, 0.6841], ["O", 0.9141, 0.6946, 0.6733], ["O", 0.7032, 0.8231, 0.7009], ["Hf", 0.7114, 0.6403, 0.6932], ["O", 0.1518, 0.6699, 0.4876], ["Hf", 0.5407, 0.8366, 0.6539], ["O", 0.5248, 0.6319, 0.6764], ["O", 0.9678, 0.2851, 0.8643], ["O", 0.8374, 0.0606, 0.7764], ["O", 0.616, 0.9197, 0.7797], ["O", 0.1043, 0.2118, 0.6976]]}, "structure_after_r2scan": {"lattice_angstrom": [[10.88, 0.0, 0.0], [0.0, 10.88, 0.0], [0.0, 0.0, 29.875]], "sites_fractional": [["Si", 0.9765, 0.9658, 0.4558], ["Si", 0.2938, 0.2893, 0.4548], ["Si", 0.9795, 0.4676, 0.4583], ["Si", 0.2448, 0.7497, 0.46], ["Si", 0.5297, 0.0352, 0.4612], ["Si", 0.7398, 0.2581, 0.4656], ["Si", 0.4608, 0.456, 0.4489], ["Si", 0.757, 0.7665, 0.4563], ["Si", 0.1301, 0.3738, 0.4121], ["Si", 0.3793, 0.1278, 0.4125], ["Si", 0.1265, 0.8717, 0.4089], ["Si", 0.3679, 0.6226, 0.4103], ["Si", 0.6257, 0.3693, 0.4083], ["Si", 0.873, 0.1266, 0.4138], ["Si", 0.6168, 0.879, 0.4127], ["Si", 0.873, 0.6197, 0.4142], ["Si", 0.0007, 0.2477, 0.367], ["Si", 0.2521, 0.0023, 0.3663], ["Si", 0.9973, 0.7453, 0.366], ["Si", 0.2463, 0.5, 0.3642], ["Si", 0.5007, 0.2459, 0.3639], ["Si", 0.7486, 0.0008, 0.3668], ["Si", 0.4971, 0.7497, 0.3664], ["Si", 0.7502, 0.4999, 0.3656], ["Si", 0.125, 0.125, 0.3186], ["Si", 0.375, 0.375, 0.3186], ["Si", 0.125, 0.625, 0.3186], ["Si", 0.375, 0.875, 0.3186], ["Si", 0.625, 0.125, 0.3186], ["Si", 0.875, 0.375, 0.3186], ["Si", 0.625, 0.625, 0.3186], ["Si", 0.875, 0.875, 0.3186], ["Si", 0.0, 0.0, 0.2731], ["Si", 0.25, 0.25, 0.2731], ["Si", 0.0, 0.5, 0.2731], ["Si", 0.25, 0.75, 0.2731], ["Si", 0.5, 0.0, 0.2731], ["Si", 0.75, 0.25, 0.2731], ["Si", 0.5, 0.5, 0.2731], ["Si", 0.75, 0.75, 0.2731], ["Si", 0.125, 0.375, 0.2276], ["Si", 0.375, 0.125, 0.2276], ["Si", 0.125, 0.875, 0.2276], ["Si", 0.375, 0.625, 0.2276], ["Si", 0.625, 0.375, 0.2276], ["Si", 0.875, 0.125, 0.2276], ["Si", 0.625, 0.875, 0.2276], ["Si", 0.875, 0.625, 0.2276], ["Si", 0.0, 0.25, 0.1821], ["Si", 0.25, 0.0, 0.1821], ["Si", 0.0, 0.75, 0.1821], ["Si", 0.25, 0.5, 0.1821], ["Si", 0.5, 0.25, 0.1821], ["Si", 0.75, 0.0, 0.1821], ["Si", 0.5, 0.75, 0.1821], ["Si", 0.75, 0.5, 0.1821], ["Si", 0.125, 0.125, 0.1366], ["Si", 0.375, 0.375, 0.1366], ["Si", 0.125, 0.625, 0.1366], ["Si", 0.375, 0.875, 0.1366], ["Si", 0.625, 0.125, 0.1366], ["Si", 0.875, 0.375, 0.1366], ["Si", 0.625, 0.625, 0.1366], ["Si", 0.875, 0.875, 0.1366], ["Si", 0.0011, 0.0031, 0.0905], ["Si", 0.2464, 0.2515, 0.0904], ["Si", 0.0005, 0.5016, 0.089], ["Si", 0.2469, 0.7512, 0.0897], ["Si", 0.5043, 0.9997, 0.0924], ["Si", 0.7451, 0.2528, 0.0899], ["Si", 0.5042, 0.4998, 0.0893], ["Si", 0.7501, 0.7461, 0.0904], ["Si", 0.1228, 0.3756, 0.0416], ["Si", 0.3823, 0.1284, 0.0488], ["Si", 0.1242, 0.881, 0.0426], ["Si", 0.3788, 0.6281, 0.0454], ["Si", 0.6275, 0.377, 0.039], ["Si", 0.872, 0.1281, 0.0463], ["Si", 0.6247, 0.8725, 0.0464], ["Si", 0.8768, 0.6284, 0.0417], ["Si", 0.9744, 0.2655, 0.998], ["Si", 0.2832, 0.9859, 0.0038], ["Si", 0.9734, 0.7839, 0.997], ["Si", 0.2732, 0.4875, 0.0008], ["Si", 0.4715, 0.2708, 0.9981], ["Si", 0.7625, 0.9851, 0.003], ["Si", 0.4818, 0.7725, 0.9991], ["Si", 0.777, 0.4835, 0.994], ["O", 0.2951, 0.709, 0.5639], ["O", 0.7705, 0.0529, 0.5585], ["O", 0.6705, 0.1196, 0.8356], ["O", 0.5544, 0.9073, 0.5873], ["Hf", 0.9493, 0.0369, 0.5621], ["O", 0.3263, 0.3128, 0.695], ["O", 0.8839, 0.8406, 0.5833], ["O", 0.5277, 0.4977, 0.4953], ["Hf", 0.9482, 0.7554, 0.7425], ["O", 0.3404, 0.8342, 0.4871], ["O", 0.4705, 0.0876, 0.8753], ["O", 0.0153, 0.5254, 0.8053], ["O", 0.5749, 0.6797, 0.8393], ["O", 0.8715, 0.3624, 0.4671], ["Hf", 0.1625, 0.6482, 0.8022], ["Hf", 0.9401, 0.5244, 0.6317], ["O", 0.7321, 0.2862, 0.5208], ["Hf", 0.4757, 0.1696, 0.6734], ["Hf", 0.4566, 0.4219, 0.5495], ["Hf", 0.1314, 0.6333, 0.9093], ["Hf", 0.48, 0.7684, 0.7787], ["O", 0.0855, 0.8165, 0.7822], ["Hf", 0.003, 0.1223, 0.8928], ["O", 0.3171, 0.0758, 0.6966], ["Hf", 0.7074, 0.9916, 0.7245], ["O", 0.2893, 0.4699, 0.5333], ["O", 0.4215, 0.8113, 0.7163], ["O", 0.1582, 0.8383, 0.6757], ["O", 0.8156, 0.1357, 0.694], ["O", 0.9273, 0.9182, 0.7102], ["O", 0.8307, 0.7814, 0.7971], ["O", 0.1663, 0.7664, 0.8588], ["O", 0.6684, 0.7209, 0.6266], ["Hf", 0.1639, 0.5872, 0.5504], ["O", 0.6094, 0.6377, 0.7566], ["Hf", 0.2403, 0.9996, 0.6404], ["O", 0.0288, 0.7353, 0.9497], ["O", 0.4111, 0.1037, 0.6163], ["O", 0.2349, 0.2971, 0.8864], ["Hf", 0.6526, 0.7006, 0.9], ["O", 0.2341, 0.5607, 0.9555], ["O", 0.0511, 0.9874, 0.6184], ["Hf", 0.4435, 0.4686, 0.6544], ["O", 0.8805, 0.3762, 0.9784], ["O", 0.0169, 0.1866, 0.9545], ["Hf", 0.8915, 0.3586, 0.5453], ["O", 0.7801, 0.3584, 0.7313], ["O", 0.3417, 0.3548, 0.6087], ["O", 0.1869, 0.0621, 0.8743], ["O", 0.5404, 0.7237, 0.9523], ["O", 0.8637, 0.3382, 0.613], ["O", 0.3762, 0.1808, 0.7889], ["Hf", 0.7561, 0.7184, 0.5693], ["Hf", 0.1743, 0.3448, 0.6499], ["O", 0.7067, 0.8617, 0.8831], ["Hf", 0.7462, 0.3006, 0.6641], ["O", 0.8431, 0.5605, 0.5725], ["O", 0.1035, 0.6388, 0.7329], ["O", 0.5649, 0.0045, 0.6806], ["Hf", 0.5983, 0.0903, 0.5695], ["Hf", 0.9657, 0.4258, 0.7489], ["O", 0.7416, 0.539, 0.9443], ["O", 0.8661, 0.8675, 0.4635], ["O", 0.6082, 0.1514, 0.7511], ["O", 0.7665, 0.4923, 0.6604], ["Hf", 0.9986, 0.8161, 0.6379], ["O", 0.4955, 0.0026, 0.5134], ["O", 0.3587, 0.8542, 0.6304], ["O", 0.7927, 0.6079, 0.8689], ["Hf", 0.2437, 0.2078, 0.7457], ["O", 0.6349, 0.1842, 0.6271], ["Hf", 0.7391, 0.6077, 0.8039], ["O", 0.638, 0.1381, 0.4664], ["Hf", 0.7534, 0.2431, 0.7837], ["Hf", 0.1216, 0.3871, 0.8467], ["O", 0.2535, 0.231, 0.503], ["Hf", 0.3805, 0.8656, 0.5533], ["Hf", 0.325, 0.1557, 0.909], ["O", 0.8656, 0.8851, 0.9839], ["O", 0.3766, 0.876, 0.9866], ["O", 0.9381, 0.2486, 0.7723], ["O", 0.133, 0.0633, 0.7713], ["O", 0.1814, 0.1841, 0.6177], ["O", 0.0587, 0.6692, 0.6066], ["O", 0.3674, 0.3759, 0.9865], ["O", 0.3222, 0.6618, 0.7696], ["O", 0.7125, 0.3039, 0.9061], ["O", 0.0275, 0.9884, 0.5057], ["Hf", 0.8066, 0.9532, 0.8374], ["O", 0.3677, 0.9128, 0.8093], ["O", 0.2726, 0.5454, 0.6668], ["Hf", 0.1718, 0.9384, 0.824], ["O", 0.0163, 0.4821, 0.5117], ["O", 0.7648, 0.4128, 0.8205], ["O", 0.2212, 0.5406, 0.854], ["O", 0.7046, 0.7304, 0.5055], ["O", 0.0876, 0.4393, 0.5987], ["O", 0.9849, 0.2089, 0.5479], ["Hf", 0.6472, 0.1395, 0.9073], ["Hf", 0.3001, 0.1875, 0.5653], ["O", 0.4803, 0.237, 0.5476], ["O", 0.561, 0.3428, 0.6804], ["O", 0.2526, 0.0688, 0.96], ["O", 0.4882, 0.2098, 0.9476], ["O", 0.533, 0.5063, 0.5985], ["O", 0.2618, 0.0009, 0.5662], ["O", 0.154, 0.3482, 0.7797], ["O", 0.0151, 0.4964, 0.8972], ["O", 0.9882, 0.971, 0.8464], ["O", 0.6844, 0.0522, 0.9642], ["Hf", 0.2671, 0.7006, 0.7012], ["O", 0.8289, 0.073, 0.8929], ["Hf", 0.4984, 0.0615, 0.8077], ["Hf", 0.9778, 0.0974, 0.7316], ["Hf", 0.8337, 0.4315, 0.8895], ["O", 0.8449, 0.5869, 0.7461], ["O", 0.0235, 0.4339, 0.6854], ["O", 0.8986, 0.6907, 0.6732], ["O", 0.6919, 0.8196, 0.7021], ["Hf", 0.6984, 0.6344, 0.693], ["O", 0.1476, 0.6724, 0.4894], ["Hf", 0.531, 0.8327, 0.6541], ["O", 0.5122, 0.6289, 0.6769], ["O", 0.9656, 0.2838, 0.8653], ["O", 0.8264, 0.0503, 0.7769], ["O", 0.6032, 0.9176, 0.7808], ["O", 0.0929, 0.2073, 0.6987]]}, "definitions": "The barrier for holes is the channel's valence edge less the insulator's, and that for electrons is the insulator's conduction edge less the channel's. By our own rule, the glass's valence edge passes over one filled level for every 20 anions, which in oxides usually puts it 0.2 to 0.7 eV under the highest, and with nitrogen can put it further. Its conduction edge passes over up to as many empty levels that are spread over fewer than ten atoms.", "run_times": ["r²SCAN and HSE06 on the channel's crystal in our DFT code (8 atoms): 26 s on 16 vCPUs (Intel Xeon).", "melt, quench and vibrations of the glass with PET-MAD, 6 runs (99 atoms): 858 to 1,550 s each on 4 vCPUs (AMD EPYC, Intel Xeon).", "r²SCAN relaxation of the glass in our DFT code, 6 runs (99 atoms): 121 to 575 s each on 16 vCPUs (AMD EPYC, Intel Xeon).", "levels of the glass in our DFT code, once with HSE06 and twice with dielectric-dependent PBE0, 6 runs (99 atoms): 457 to 883 s each on 16 vCPUs (AMD EPYC, Intel Xeon).", "melt and quench of the insulator on the channel with PET-MAD, 10 runs (215 atoms): 598 to 1,640 s each on 16 vCPUs (AMD EPYC, Intel Xeon).", "r²SCAN dynamics of the stack in our DFT code, 390 runs (215 atoms): 510 to 4,193 s each on 16 vCPUs (AMD EPYC, Intel Xeon).", "r²SCAN relaxation of the stack in our DFT code, 20 runs (215 atoms): 111 to 250 s each on 16 vCPUs (AMD EPYC, Intel Xeon)."]}